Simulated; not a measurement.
{"formula": "Eu(NO3)3", "space_group": "P2_1/c", "property": "Bader charges", "method": {"name": "r²SCAN+rVV10, with Bader's analysis of the density", "program": "our DFT code", "known_error": "In our tests on over 100 crystals, our DFT code's and VASP's mean charges of an element differed by 0.01 e in the median, and by about 0.3 e at most, in perchlorates, where our DFT code's match a calculation with all the electrons."}, "notes": ["Sites are numbered by element in the order of the structure's list, and are given only where an element's atoms differ by 0.05 e or more.", "A Bader charge is not an oxidation state: in a salt it's usually smaller, and in an alloy it also counts how the atoms share the space.", "Our own script averages the atoms' charges, and gives any maximum of the density on a bond between two like atoms of a non-metal or metalloid to those atoms.", "The remaining notes are on the crystal's structure and ground state.", "r²SCAN puts Eu's filled 4f levels too high, which narrows the gap of a compound of divalent Eu or closes it, and its volume can be 5% too small. It also binds trivalent Eu too weakly, by about 0.6 eV for each Eu atom beyond its usual error, in our test against measurement.", "Beside the open 4f shell of trivalent Ce, Eu or Yb, the gap in r²SCAN+rVV10 usually opens at the 4f levels, and was 4 to 8 times too narrow in our tests on five oxides.", "r²SCAN+rVV10 can choose the wrong magnetic order, or give one to a crystal that really has none."], "caution": "The crystal's structure or ground state is in some doubt; see the notes after the results.", "structure": {"cell": {"a": 10.928, "b": 6.226, "c": 9.785, "beta": 93.58}, "sites": [["Eu", "4e", 0.2403, 0.179, 0.2119], ["N", "4e", 0.0054, 0.1171, 0.6668], ["N", "4e", 0.2915, 0.7267, 0.1933], ["N", "4e", 0.3835, 0.2121, 0.9687], ["O", "4e", 0.0438, 0.2463, 0.581], ["O", "4e", 0.0767, 0.0712, 0.7694], ["O", "4e", 0.098, 0.5385, 0.8485], ["O", "4e", 0.2207, 0.6841, 0.6044], ["O", "4e", 0.2652, 0.2244, 0.9589], ["O", "4e", 0.3179, 0.5332, 0.1837], ["O", "4e", 0.3368, 0.6636, 0.7908], ["O", "4e", 0.4328, 0.1536, 0.0794], ["O", "4e", 0.439, 0.2392, 0.3676]], "relaxed_in": "r²SCAN+rVV10", "starting_structure": "a calculated one from the Materials Project"}, "values": {"mean_charges_e": {"Eu": 2.17, "N": 0.9, "O": -0.54}, "charges_of_unlike_sites_e": {"O1": -0.51, "O2": -0.55, "O3": -0.54, "O4": -0.55, "O5": -0.63, "O6": -0.6, "O7": -0.53, "O8": -0.5, "O9": -0.48}, "mean_basin_volumes_Å3": {"Eu": 14.5, "N": 5.8, "O": 14.7}}, "ground_state": {"method": "r²SCAN+rVV10", "program": "our DFT code", "energy_above_hull_meV_per_atom": 0, "magnetic_order": "ferromagnetic", "kind_of_order_is_decided_in_this_method": false}, "notes_on_the_results": {"notes": ["The remaining notes are on the crystal's structure and ground state.", "Its Eu has a moment of about 6 μB, which marks it as trivalent, or nearly so. The real trivalent ion has no moment in its ground state, since its orbital moment, which is left out here, cancels its spin. r²SCAN+rVV10 also puts its one empty majority-spin 4f level at or just above the Fermi level, which closes any real gap or makes it far too narrow.", "The magnetic order is undecided, since the lowest states are too close to rank with confidence."]}, "run_times": {"this_property": ["Our DFT code, r²SCAN+rVV10 single point with Bader charges (52 atoms, 64 k-points, spin-polarised): 3.9 min on 16 vCPUs (AMD EPYC)."]}}